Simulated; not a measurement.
{"series": "Core levels after adsorption of PH3 on the close-packed faces of bare metals", "what_changes": "the metal", "about": "These values are gathered from the members' own records, and the series may have further members that aren't given here. A pair of members is compared in the methods that have both. The methods disagree on it if two put it in opposite orders, each by more than any stated margin, and it's otherwise too close to tell if one is within that margin. Signs are counted likewise. A percentage is null where the mean size is within the margin. Agreement between methods doesn't show that they're right.", "quantities": [{"quantity": "P 2p3/2 binding energy from the Fermi level, in eV", "methods_and_checks": ["Plane-wave PAW DFT in VASP 6.6.1, as the difference of total energies with and without a core hole, corrected on a surface for the hole's periodic images. Each functional takes the same structure, which r²SCAN+rVV10 in our DFT code relaxed, mostly from a learned potential's proposal. Each element's binding energies are tied to one measured line, so the functionals' agreement on their size shows little, and it's their changes between members that test them. The runs have a frozen core, and on our test molecules r²SCAN's 2p shifts of Al, Si, P and S were on average 6 to 7% larger than all-electron PySCF's, by up to 0.6 eV, and some metals' were off by as large a share or more. A small shift whose initial- and final-state parts nearly cancel can be off by a larger one. A member with unlike atoms of an element gives the sort that its note names. Unless the quantity names an element, that atom can be of another element from one member to the next, as the one that binds comes first. Outside metals each face has its own zero, its vacuum level, so a change of binding energy between faces includes that of their potentials, and spectra wouldn't show it as it stands. Members can differ in their site and coverage, and their own records have the known errors."], "members": [{"member": "bare Al(111)", "note": "2p3/2 of P in PH3, bonded to 3 H, and to Al of the surface; its sort is unchecked against measurements", "r²SCAN": 131.39, "RPBE": 131.29, "PBEsol": 131.27}, {"member": "bare Co(0001)", "note": "2p3/2 of P in PH3, bonded to 3 H, and to 2 Co of the surface; its sort is unchecked against measurements", "r²SCAN": 130.33, "RPBE": 130.31, "PBEsol": 130.28}, {"member": "bare Cu(111)", "note": "2p3/2 of P in PH3, bonded to 3 H, and to Cu of the surface; its sort is unchecked against measurements", "r²SCAN": 131.02, "RPBE": 130.98, "PBEsol": 130.91}, {"member": "bare Ru(0001)", "note": "2p3/2 of P in PH3, bonded to 3 H, and to Ru of the surface; its sort is unchecked against measurements", "r²SCAN": 130.65, "RPBE": 130.63, "PBEsol": 130.55}, {"member": "bare Rh(111)", "note": "2p3/2 of P in PH3, bonded to 3 H, and to Rh of the surface; its sort is unchecked against measurements", "r²SCAN": 130.72, "RPBE": 130.69, "PBEsol": 130.59}, {"member": "bare W(110)", "note": "2p3/2 of P in PH3, bonded to 3 H, and to W of the surface; its own record has a doubt; its sort is unchecked against measurements", "r²SCAN": 130.64, "RPBE": 130.63, "PBEsol": 130.59}, {"member": "bare Ir(111)", "note": "2p3/2 of P in PH3, bonded to 3 H, and to Ir of the surface; its sort is unchecked against measurements", "r²SCAN": 130.85, "RPBE": 130.84, "PBEsol": 130.74}], "agreement": {"margin": 0.1, "all methods": {"on_each_member's_sign": {"agree": 7, "disagree": 0}, "on_each_pair's_order": {"agree": 18, "disagree": 0, "too_close_to_tell": 3}}, "RPBE against r²SCAN": {"on_each_member's_sign": {"agree": 7, "disagree": 0}, "on_each_pair's_order": {"agree": 18, "disagree": 0, "too_close_to_tell": 3}, "mean_difference": -0.0329, "mean_absolute_difference_as_percent_of_the_mean_size": 0.0, "mean_absolute_difference_in_changes_between_members_as_percent_of_their_mean_size": 8.2}, "PBEsol against r²SCAN": {"on_each_member's_sign": {"agree": 7, "disagree": 0}, "on_each_pair's_order": {"agree": 18, "disagree": 0, "too_close_to_tell": 3}, "mean_difference": -0.0957, "mean_absolute_difference_as_percent_of_the_mean_size": 0.1, "mean_absolute_difference_in_changes_between_members_as_percent_of_their_mean_size": 9.4}}}, {"quantity": "shift from free PH3's P bonded to 3 H, in eV", "methods_and_checks": ["Plane-wave PAW DFT in VASP 6.6.1, as the difference of total energies with and without a core hole, corrected on a surface for the hole's periodic images. Each functional takes the same structure, which r²SCAN+rVV10 in our DFT code relaxed, mostly from a learned potential's proposal. Each element's binding energies are tied to one measured line, so the functionals' agreement on their size shows little, and it's their changes between members that test them. The runs have a frozen core, and on our test molecules r²SCAN's 2p shifts of Al, Si, P and S were on average 6 to 7% larger than all-electron PySCF's, by up to 0.6 eV, and some metals' were off by as large a share or more. A small shift whose initial- and final-state parts nearly cancel can be off by a larger one. A member with unlike atoms of an element gives the sort that its note names. Unless the quantity names an element, that atom can be of another element from one member to the next, as the one that binds comes first. Outside metals each face has its own zero, its vacuum level, so a change of binding energy between faces includes that of their potentials, and spectra wouldn't show it as it stands. Members can differ in their site and coverage, and their own records have the known errors."], "members": [{"member": "bare Al(111)", "note": "2p3/2 of P in PH3, bonded to 3 H, and to Al of the surface; counted from free PH3's P bonded to 3 H; its sort is unchecked against measurements", "r²SCAN": -1.58, "RPBE": -1.78, "PBEsol": -1.68}, {"member": "bare Co(0001)", "note": "2p3/2 of P in PH3, bonded to 3 H, and to 2 Co of the surface; counted from free PH3's P bonded to 3 H; its sort is unchecked against measurements", "r²SCAN": -1.69, "RPBE": -1.95, "PBEsol": -1.66}, {"member": "bare Cu(111)", "note": "2p3/2 of P in PH3, bonded to 3 H, and to Cu of the surface; counted from free PH3's P bonded to 3 H; its sort is unchecked against measurements", "r²SCAN": -1.17, "RPBE": -1.45, "PBEsol": -1.21}, {"member": "bare Ru(0001)", "note": "2p3/2 of P in PH3, bonded to 3 H, and to Ru of the surface; counted from free PH3's P bonded to 3 H; its sort is unchecked against measurements", "r²SCAN": -1.34, "RPBE": -1.54, "PBEsol": -1.32}, {"member": "bare Rh(111)", "note": "2p3/2 of P in PH3, bonded to 3 H, and to Rh of the surface; counted from free PH3's P bonded to 3 H; its sort is unchecked against measurements", "r²SCAN": -1.18, "RPBE": -1.38, "PBEsol": -1.16}, {"member": "bare W(110)", "note": "2p3/2 of P in PH3, bonded to 3 H, and to W of the surface; counted from free PH3's P bonded to 3 H; its own record has a doubt; its sort is unchecked against measurements", "r²SCAN": -1.49, "RPBE": -1.72, "PBEsol": -1.54}, {"member": "bare Ir(111)", "note": "2p3/2 of P in PH3, bonded to 3 H, and to Ir of the surface; counted from free PH3's P bonded to 3 H; its sort is unchecked against measurements", "r²SCAN": -0.62, "RPBE": -0.85, "PBEsol": -0.66}], "agreement": {"margin": 0.1, "all methods": {"on_each_member's_sign": {"agree": 7, "disagree": 0}, "on_each_pair's_order": {"agree": 17, "disagree": 0, "too_close_to_tell": 4}}, "RPBE against r²SCAN": {"on_each_member's_sign": {"agree": 7, "disagree": 0}, "on_each_pair's_order": {"agree": 18, "disagree": 0, "too_close_to_tell": 3}, "mean_difference": -0.229, "mean_absolute_difference_as_percent_of_the_mean_size": 17.6, "mean_absolute_difference_in_changes_between_members_as_percent_of_their_mean_size": 9.0}, "PBEsol against r²SCAN": {"on_each_member's_sign": {"agree": 7, "disagree": 0}, "on_each_pair's_order": {"agree": 18, "disagree": 0, "too_close_to_tell": 3}, "mean_difference": -0.0229, "mean_absolute_difference_as_percent_of_the_mean_size": 3.3, "mean_absolute_difference_in_changes_between_members_as_percent_of_their_mean_size": 13.6}}}, {"quantity": "shift from the substrate's own line, of a surface atom that the species has changed, in eV", "methods_and_checks": ["Plane-wave PAW DFT in VASP 6.6.1, as the difference of total energies with and without a core hole, corrected on a surface for the hole's periodic images. Each functional takes the same structure, which r²SCAN+rVV10 in our DFT code relaxed, mostly from a learned potential's proposal. Each element's binding energies are tied to one measured line, so the functionals' agreement on their size shows little, and it's their changes between members that test them. The runs have a frozen core, and on our test molecules r²SCAN's 2p shifts of Al, Si, P and S were on average 6 to 7% larger than all-electron PySCF's, by up to 0.6 eV, and some metals' were off by as large a share or more. A small shift whose initial- and final-state parts nearly cancel can be off by a larger one. A member with unlike atoms of an element gives the sort that its note names. Unless the quantity names an element, that atom can be of another element from one member to the next, as the one that binds comes first. Outside metals each face has its own zero, its vacuum level, so a change of binding energy between faces includes that of their potentials, and spectra wouldn't show it as it stands. Members can differ in their site and coverage, and their own records have the known errors."], "members": [{"member": "bare Al(111)", "note": "2p3/2 of surface Al bonded to 9 Al, and to P of the species; its sort is unchecked against measurements", "r²SCAN": 0.28, "RPBE": 0.3, "PBEsol": 0.3}, {"member": "bare Co(0001)", "note": "2p3/2 of surface Co bonded to 9 Co, and to P of the species; its own record has a doubt; its sort is unchecked against measurements", "r²SCAN": -0.06, "RPBE": -0.02, "PBEsol": -0.05}, {"member": "bare Cu(111)", "note": "2p3/2 of surface Cu bonded to 9 Cu, and to P of the species; its sort is unchecked against measurements", "r²SCAN": 0.37, "RPBE": 0.37, "PBEsol": 0.36}, {"member": "bare Ru(0001)", "note": "3d5/2 of surface Ru bonded to 9 Ru, and to P of the species; its sort is unchecked against measurements", "r²SCAN": -0.28, "RPBE": -0.27, "PBEsol": -0.28}, {"member": "bare Rh(111)", "note": "3d5/2 of surface Rh bonded to 9 Rh, and to P of the species; its sort is unchecked against measurements", "r²SCAN": 0.11, "RPBE": 0.05, "PBEsol": 0.01}, {"member": "bare W(110)", "note": "4f7/2 of surface W bonded to 10 W, and to P of the species; its own record has a doubt; its sort is unchecked against measurements", "r²SCAN": -0.42, "RPBE": -0.38, "PBEsol": -0.37}, {"member": "bare Ir(111)", "note": "4f7/2 of surface Ir bonded to 9 Ir, and to P of the species; its sort is unchecked against measurements", "r²SCAN": -0.08, "RPBE": -0.1, "PBEsol": -0.12}], "agreement": {"margin": 0.1, "all methods": {"on_each_member's_sign": {"agree": 4, "disagree": 0, "too_close_to_tell": 3}, "on_each_pair's_order": {"agree": 17, "disagree": 0, "too_close_to_tell": 4}}, "RPBE against r²SCAN": {"on_each_member's_sign": {"agree": 4, "disagree": 0, "too_close_to_tell": 3}, "on_each_pair's_order": {"agree": 18, "disagree": 0, "too_close_to_tell": 3}, "mean_difference": 0.00429, "mean_absolute_difference_as_percent_of_the_mean_size": 11.9, "mean_absolute_difference_in_changes_between_members_as_percent_of_their_mean_size": 12.0}, "PBEsol against r²SCAN": {"on_each_member's_sign": {"agree": 4, "disagree": 0, "too_close_to_tell": 3}, "on_each_pair's_order": {"agree": 17, "disagree": 0, "too_close_to_tell": 4}, "mean_difference": -0.01, "mean_absolute_difference_as_percent_of_the_mean_size": 14.4, "mean_absolute_difference_in_changes_between_members_as_percent_of_their_mean_size": 16.0}}}]}